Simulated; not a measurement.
{"formula": "Pd3Pt2Sn2", "space_group": "C2/m", "property": "Mössbauer parameters", "of": {"nucleus": "119Sn"}, "method": {"name": "r²SCAN", "program": "dft", "known_error": "In our tests its isomer shifts missed 27 measured ones by 0.12 mm/s on average, and its splittings were typically a quarter off, and too large for tin(II)."}, "notes": ["The parameters are for atoms at rest. Velocities are for the γ ray of 23.87 keV. The splitting has the sign of eQVzz, for the excited level's tabulated quadrupole moment Q of −132 mb (Stone, IAEA, INDC(NDS)-0833, 2021).", "The isomer shift is against CaSnO₃ or SnO₂, from the density at the nucleus by a straight line that is fitted to the measured shifts of 27 sites. How well it ranks similar crystals hasn't been tested.", "Spin–orbit coupling is left out, which can move the gradients at and beside Pt and Sn. In our tests it moved some heavy elements' by next to nothing, and Bi's in Bi₂Se₃ by over half."], "structure": {"cell": {"a": 8.776, "b": 4.115, "c": 6.655, "beta": 103.14}, "sites": [["Pd", "2a", 0, 0, 0], ["Pd", "4i", 0.1312, 0, 0.4287], ["Pt", "4i", 0.4025, 0, 0.2476], ["Sn", "4i", 0.3009, 0, 0.8164]], "relaxed_in": "r²SCAN", "starting_structure": "a calculated one from the Alexandria database"}, "values": {"sites": {"Sn": {"isomer_shift_mm_per_s": 1.4, "quadrupole_splitting_mm_per_s": -0.63, "Vzz_1e21_V_per_m2": 7.58, "asymmetry": 0.09, "Vzz_axis": "at 56° to its shortest bond (to Pd)"}}}, "ground_state": {"method": "r²SCAN", "program": "dft", "energy_above_hull_meV_per_atom": 77, "magnetic_order": "none"}, "notes_on_the_results": {"notes": ["By Löwdin's projections, Sn's valence shell holds 1.34 s and 2.66 p electrons, of which the p orbital along the axis of Vzz holds 0.84 electrons, and the two across it 0.91 each on average. These counts move charge from anions to cations, so they compare only between sites with like neighbours, and to about 0.03 electron. In our tests an imbalance of under 0.2 electron followed the gradient poorly. In a few test crystals an s electron was worth about +3.6 mm/s of shift, and a p electron −0.4."]}, "run_times": {"this_property": ["r²SCAN single point with electric field gradients, 2 runs (7 atoms): 19 s (1,600 k-points) and 29 s (3,520 k-points) on 16 vCPUs (AMD EPYC).", "r²SCAN single point (7 atoms, 784 k-points): 16 s on 16 vCPUs (AMD EPYC).", "Together these used 17 vCPU-minutes."]}}